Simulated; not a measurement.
{"film": "amorphous Si₄O₅N₂", "guest": "Al", "charge": "+1", "method": "Plane-wave PAW DFT in our DFT code, at Γ, in fixed periodic cells with one added atom of the guest. Many starts were proposed by a learned potential, and r²SCAN found every structure here, with a cutoff of 330 eV, coarse grids and a held total spin. Energies are single points at those structures, with a free spin and the program's search for lower electronic states, in r²SCAN, r²SCAN+rVV10 and PBEsol at 570 eV, and in HSE06 and DD-PBE0 at 510 eV. (The cutoffs are smooth, and the program's warnings quote their upper ends, 10% higher.) Another method may prefer another site, spin or path than r²SCAN's. DD-PBE0 is PBE0 with 1/ε∞ of exact exchange, here 0.39. A full shell with a wide gap was tested for a magnetic state only in r²SCAN. There is no spin–orbit coupling, and no thermal or zero-point term. A cell's highest filled and lowest empty Kohn–Sham levels are given where they lie at the guest, shifted for its images, which can put them outside the gap.", "cells": "The film is modelled by 6 periodic cells, with no surface, which were chosen from 32 for a low energy, a wide gap and few dangling bonds. First learned NEP potentials quenched them from the melt at a median rate of about 4 K/ps and a chosen density, with springs against gas molecules, and the learned PET-MAD-S 1.6 annealed those. r²SCAN, in an earlier build of our DFT code, then aged each by keeping whichever of over 100 local disturbances lowered it, and r²SCAN+rVV10 relaxed it to zero stress. This record uses 2 of them.", "check_against_measurements": "This film and charge haven't been checked. In the method's main check, which it missed, singly charged ions' barriers in SiO₂ and As₂Se₃ were about a quarter too low. Six looser comparisons were from 56% too low to 31% too high, and four disputed or doubtful measurements were missed by factors of 2 to 9.", "known_errors": "Cells' barriers scatter by a median 21% of their mean. A missed chain leaves a barrier too high, and a missed site too low. Searched twice as hard from another seed, 11 barriers under 2.8 eV moved by a mean of 7% (37% at worst). Higher ones are usually too high: 11 moved by a mean of 12% (39% at worst), mostly downwards. The RPA, at r²SCAN's structures, differed from 113 full shells' barriers by a mean of 4%, and VASP's r²SCAN from 14 barriers by 1%. In cells four times as large, 9 barriers at charge +1 moved by a mean of 1.4%, and 3 other saddles weren't found again. Real films have rarer and deeper traps, and other defects, than a few small cells do.", "film_alone": {"atoms_in_a_cell": {"N": 20, "O": 50, "Si": 40}, "density_g_per_cm3": 2.5, "r²SCAN_permittivity_at_Γ_as_a_median_of_three_cells": {"static": 4.71, "optical": 2.55}, "gap_at_Γ_eV": {"r²SCAN": 4.7, "r²SCAN+rVV10": 4.6, "PBEsol": 4.09, "HSE06": 5.65, "DD-PBE0": 7.7}}, "definitions": "A cell's barrier is the highest top on the lowest chain of hops found that takes the guest from its lowest site to a site at least 10 Å away, and counts from the lowest site. The search, in r²SCAN, pulled the guest from the low sites in many directions, ran elastic bands between some of them, converged the saddles that mattered, and relaxed to both sides of each. The other methods were run only at the first site and r²SCAN's one or two highest tops, so they can miss their own highest. It's that atom's own barrier, with no field and no other defect. The charge is the whole cell's, and the barrier has no correction for its images. The film's strain energy is that of its atoms as they stand, with the guest taken away, over the untouched film. Its lasting change compares the last site with the first, each emptied and relaxed. Two of the film's atoms count as bonded up to 0.33 Å over their covalent radii's sum, unless both are Si, Ge, B or P and they share two or more N, O or C neighbours. A bond is listed as broken or made only if their distance also changes by over 0.5 Å, and a metal's contacts with metals, Si or Ge aren't listed.", "this_charge's_mean_energy_over_the_stablest_at_mid-gap_eV": {"r²SCAN": 0.0, "HSE06": 0.0}, "mean_barrier_eV": {"r²SCAN": 3.63, "r²SCAN+rVV10": 3.6, "PBEsol": 3.17, "HSE06": 3.48, "DD-PBE0": 3.56}, "methods_spread_percent_of_r²SCAN's": 13, "methods_agree_on_the_cells'_order": true, "rates": {"about": "log₁₀ of the rate a second of such a move, from each method's mean barrier, with an assumed prefactor of 10¹³ a second, no field, and the film and the charge unchanged. An error of 0.2 eV is 1.5 powers of ten at 400 °C.", "100 °C": {"r²SCAN": -36.0, "r²SCAN+rVV10": -35.6, "PBEsol": -29.8, "HSE06": -34.0, "DD-PBE0": -35.1, "r²SCAN's_slowest_and_fastest_cells": [-41.8, -30.2]}, "400 °C": {"r²SCAN": -14.2, "r²SCAN+rVV10": -14.0, "PBEsol": -10.7, "HSE06": -13.1, "DD-PBE0": -13.7, "r²SCAN's_slowest_and_fastest_cells": [-17.4, -11.0]}}, "by_cell": {"cell 1": {"search": "5 paths that a learned potential proposed, 603 pulls (165 of them drawing together atoms of the film that had lost a bond) and 21 bands met 144 sites and 35 converged saddles, in 17,742 force calls, of which the last 7,297 gained little or nothing.", "barrier_eV": {"r²SCAN": 3.2, "r²SCAN+rVV10": 3.21, "PBEsol": 2.73, "HSE06": 3.05, "DD-PBE0": 3.08, "RPA on r²SCAN's orbitals, at Γ only, with a screening cutoff of 400 eV": 3.23}, "r²SCAN": {"lowest_site": {"film's_bonds_changed": {"broken": {"Si–N": 1, "Si–O": 3}, "made": {"Si–O": 2}}, "neighbours_Å": "O 1.70, O 1.71, N 1.87, O 1.88, O 2.44", "guest's_Bader_charge_e": 2.57, "cell's_moment_μB": 0, "film's_strain_energy_eV": 9.51, "atoms_within_3.6_Å_of_the_guest_xyz": "O -0.03 1.70 0.05; O 0.28 -0.76 -1.50; N 1.25 -0.17 1.38; O -1.12 -0.69 1.35; O -2.26 -0.27 -0.88; Si 0.05 -0.16 2.55; Si -2.63 -0.68 0.65; Si 1.67 -1.52 -1.74; Si 2.75 -0.25 0.74; Si -0.21 2.59 -1.23; N 2.82 -0.41 -1.03; O -1.42 1.93 -2.08; O -0.70 1.18 3.08; Si -2.47 0.73 -2.18; O 1.77 -2.80 -0.75"}, "highest_top": {"distance_from_the_lowest_site_Å": 3.1, "film's_bonds_changed_since_then": {"broken": {"Si–N": 1, "Si–O": 2}, "made": {"Si–N": 1, "Si–O": 3}}, "neighbours_Å": "O 1.63, O 1.82, N 1.84, N 1.89", "guest's_Bader_charge_e": 2.55, "cell's_moment_μB": 0, "lowest_empty_level": {"over_the_film's_valence_edge_eV": 3.74, "share_on_the_guest": 0.01}, "film's_strain_energy_eV": 11.93, "atoms_within_3.6_Å_of_the_guest_xyz": "O 1.09 -1.03 0.64; O 0.76 1.65 -0.03; N -0.87 0.34 -1.59; N -1.58 0.74 0.72; Si -0.82 2.31 -0.46; Si -2.53 0.34 -0.78; O -1.05 -2.32 -1.51; Si 1.20 -2.47 1.30; Si -1.46 -1.05 -2.46; Si 1.67 2.54 1.01; Si -2.87 0.48 1.81"}, "hops": [{"top_eV": 1.51, "neighbours_at_the_top_Å": "O 1.71, O 1.81, O 1.90, N 1.93, O 2.11", "next_site_eV": 0.43, "neighbours_there_Å": "O 1.76, N 1.91, O 1.94, O 2.02, O 2.03", "guest_moves_Å": 1.7, "film's_largest_move_Å": 2.0, "lesser_sites_passed": 3}, {"top_eV": 1.84, "neighbours_at_the_top_Å": "N 1.84, O 1.87, O 1.92, N 2.33", "next_site_eV": 0.42, "neighbours_there_Å": "O 1.78, N 1.79, O 1.95, N 1.97", "guest_moves_Å": 2.1, "film's_largest_move_Å": 0.9, "lesser_sites_passed": 1}, {"top_eV": 1.43, "neighbours_at_the_top_Å": "O 1.65, N 1.78, N 1.95, O 2.37", "next_site_eV": 0.27, "neighbours_there_Å": "O 1.66, N 1.79, O 1.81, N 1.89", "guest_moves_Å": 2.0, "film's_largest_move_Å": 1.8, "lesser_sites_passed": 1}, {"top_eV": 3.2, "neighbours_at_the_top_Å": "O 1.63, O 1.82, N 1.84, N 1.89", "next_site_eV": 1.72, "neighbours_there_Å": "N 1.73, O 1.73, O 1.73", "guest_moves_Å": 1.3, "film's_largest_move_Å": 4.1, "lesser_sites_passed": 1}, {"top_eV": 2.49, "neighbours_at_the_top_Å": "N 1.79, O 2.02", "next_site_eV": 1.09, "neighbours_there_Å": "N 2.07, O 2.41", "guest_moves_Å": 2.2, "film's_largest_move_Å": 1.6}, {"top_eV": 1.95, "neighbours_at_the_top_Å": "none (the nearest is O at 2.68)", "next_site_eV": 1.89, "neighbours_there_Å": "N 2.20", "guest_moves_Å": 8.1, "film's_largest_move_Å": 0.1, "lesser_sites_passed": 4}], "film's_bonds_changed_at_the_end": {"broken": {"Si–O": 2}, "made": {"Si–N": 1, "Si–O": 3}}, "lasting_change_in_the_film_eV": -5.56}}, "cell 2": {"search": "4 paths that a learned potential proposed, 623 pulls (193 of them drawing together atoms of the film that had lost a bond) and 13 bands met 217 sites and 53 converged saddles, in 22,787 force calls, of which the last 7,489 gained little or nothing.", "barrier_eV": {"r²SCAN": 4.06, "r²SCAN+rVV10": 4.0, "PBEsol": 3.61, "HSE06": 3.91, "DD-PBE0": 4.05}, "r²SCAN": {"lowest_site": {"film's_bonds_changed": {"broken": {"Si–N": 3, "Si–O": 2}, "made": {"Si–O": 3, "Si–Si": 1}}, "neighbours_Å": "N 1.85, N 1.92, N 2.04, O 2.13, N 2.40", "cell's_moment_μB": 0, "film's_strain_energy_eV": 6.75, "atoms_within_3.6_Å_of_the_guest_xyz": "N 0.91 -1.61 -0.19; N -1.90 -0.14 -0.19; N 0.13 1.39 -1.49; O -0.18 -0.77 1.97; N 1.88 1.30 0.72; Si 0.94 -1.93 1.47; Si 1.48 2.20 -0.61; Si -2.55 -0.32 -1.74; Si 0.04 0.60 -3.06; O 1.20 -0.51 -2.96; O -1.50 0.02 -2.93; Si -3.13 -0.02 1.03; Si -0.76 2.94 -1.42; Si 1.77 -2.74 -1.17; Si -1.17 -0.39 3.26; N 0.36 3.54 -0.31"}, "highest_top": {"distance_from_the_lowest_site_Å": 9.5, "film's_bonds_changed_since_then": {"broken": {"Si–O": 1, "Si–Si": 1}, "made": {"Si–N": 2, "Si–O": 1}}, "neighbours_Å": "O 2.19, O 2.28, N 2.36", "guest's_Bader_charge_e": 1.1, "cell's_moment_μB": 0, "highest_filled_level": {"over_the_film's_valence_edge_eV": 0.53, "share_on_the_guest": 0.51}, "lowest_empty_level": {"over_the_film's_valence_edge_eV": 3.0, "share_on_the_guest": 0.44}, "film's_strain_energy_eV": 0.87, "atoms_within_3.6_Å_of_the_guest_xyz": "O -1.87 -1.02 0.51; O -0.28 -1.93 -1.18; N 0.73 1.43 1.73; O -0.21 0.10 -2.80; Si -0.28 2.65 0.92; Si 0.53 -1.34 -2.52; Si -1.47 -2.53 -0.21; N 1.09 3.08 -0.03; N -1.85 2.73 0.12; O 2.12 -1.13 -2.31; Si 0.69 0.61 3.25; Si 2.18 2.39 1.08; O -0.77 -3.19 1.07"}, "hops": [{"top_eV": 1.59, "neighbours_at_the_top_Å": "N 1.78, N 1.82, N 1.99, O 2.03", "next_site_eV": 1.06, "neighbours_there_Å": "N 1.77, N 1.82, O 1.96, N 2.05", "guest_moves_Å": 0.6, "film's_largest_move_Å": 1.5}, {"top_eV": 1.52, "neighbours_at_the_top_Å": "N 1.79, O 1.81, N 1.82", "next_site_eV": 0.23, "neighbours_there_Å": "O 1.78, N 1.85, O 1.90, N 1.93", "guest_moves_Å": 1.6, "film's_largest_move_Å": 1.1}, {"top_eV": 2.83, "neighbours_at_the_top_Å": "N 1.80, N 1.84, O 1.88", "next_site_eV": 1.53, "neighbours_there_Å": "N 1.86, O 1.92, N 1.96", "guest_moves_Å": 0.0, "film's_largest_move_Å": 2.3, "lesser_sites_passed": 1}, {"top_eV": 2.39, "neighbours_at_the_top_Å": "N 2.08, N 2.12, O 2.41", "next_site_eV": 2.03, "neighbours_there_Å": "N 1.98", "guest_moves_Å": 1.2, "film's_largest_move_Å": 1.1}, {"top_eV": 3.55, "neighbours_at_the_top_Å": "O 1.88", "next_site_eV": 3.09, "neighbours_there_Å": "O 1.98, O 2.18", "guest_moves_Å": 6.7, "film's_largest_move_Å": 0.9, "lesser_sites_passed": 2}, {"top_eV": 4.06, "neighbours_at_the_top_Å": "O 2.19, O 2.28, N 2.36", "next_site_eV": 3.53, "neighbours_there_Å": "N 1.83, O 1.86, O 2.05, Si 2.30", "guest_moves_Å": 3.5, "film's_largest_move_Å": 0.7, "lesser_sites_passed": 3}], "film's_bonds_changed_at_the_end": {"broken": {"Si–N": 1, "Si–O": 1, "Si–Si": 1}, "made": {"Si–N": 2, "Si–O": 1}}, "lasting_change_in_the_film_eV": -4.62}}}, "doubts": ["Some of these results are doubtful; see the notes after them."], "notes_on_the_results": {"doubts": ["In the single step over the highest top in cell 1, one of the film's atoms moves 3.8 Å, and the guest only 0.2 Å. That may be what frees the guest, or a lower chain may avoid it."]}, "run_times": ["further relaxations at one charge, in r²SCAN at the searches' cutoff, in our DFT code, 2 runs (111 atoms): 1,023 to 1,137 s each on 8 vCPUs (AMD EPYC).", "a stretch of the search for hops, in r²SCAN at the searches' cutoff, in our DFT code, 14 runs (111 atoms): 1,782 to 7,525 s each on 8 vCPUs (AMD EPYC, Intel Xeon).", "searches for saddles and their ends with a learned potential, and not DFT, 4 runs (111 atoms): 386 to 638 s each on one shared H100.", "saddles from proposed paths, in r²SCAN at the searches' cutoff, in our DFT code, 2 runs (111 atoms): 959 to 1,854 s each on 8 vCPUs (AMD EPYC, Intel Xeon).", "bands that could complete a lower chain, in r²SCAN at the searches' cutoff, in our DFT code, 2 runs (111 atoms): 30 to 31 s each on one H100.", "single points in r²SCAN, with the search for lower states, in our DFT code, 8 runs (110 to 111 atoms): 73 to 645 s each on 8 vCPUs (AMD EPYC, Intel Xeon).", "single points in r²SCAN, then r²SCAN+rVV10, then PBEsol, with the search for lower states, in our DFT code, 4 runs (111 atoms): 68 to 353 s each on 8 vCPUs (AMD EPYC, Intel Xeon).", "single points in HSE06, then DD-PBE0, with the search for lower states, in our DFT code, 2 runs (111 atoms): 13 to 15 s each on one H200.", "relaxations of the film with the guest taken out, in r²SCAN at the searches' cutoff, in our DFT code, 2 runs (110 atoms): 222 to 241 s each on 4 vCPUs (AMD EPYC, Intel Xeon).", "single point with r²SCAN, then the RPA, in our DFT code, 2 runs (111 atoms): 37 to 38 s each on one H200.", "single points in HSE06, then DD-PBE0, with the search for lower states, in our DFT code, 2 runs (111 atoms): 117 to 348 s each on 16 vCPUs (AMD EPYC, Intel Xeon)."]}